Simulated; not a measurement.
{"formula": "Rh2Al", "space_group": "Pnma", "property": "orbital make-up of the electronic states", "method": {"name": "r²SCAN, with Löwdin's projections of the states", "program": "our DFT code", "known_error": "In our tests on 61 crystals, our DFT code and VASP agreed within 0.05 eV on a centre and 1 point on a share nine times in ten, but another choice of orbitals often changes a share by 10 to 60% of itself, and typically moves a centre by 0.1 eV, or by 0.3 for an early metal's d and 0.7 for a metal's p."}, "notes": ["Our DFT code projects the states on free atoms' orbitals, made orthogonal by Löwdin's method, and our own script averages over energy, so counts and shares are approximate.", "A shell's centre is the mean energy of the middle 80% of its filled states, over all its element's atoms, and its marks are the means around their 10% and 90% points. Its count includes its share of the bonds, so a formally empty shell has one too.", "Energies are from the Fermi level, and states are counted down to −12 eV, or −17 for Al 3p. A shell may have gaps between its marks, so its centre is a mean and needn't be a level. Weight in a distant band can pull a mark far out, and the centre too.", "Densities of states are of both spins, and are converged to about 5%, except beside narrow peaks and in dips. Those at the Fermi level are averaged over about 0.1 eV, so beside a steep edge they take in its tail.", "The rest of the states lies in shells that aren't named, such as most elements' outer s, or in no orbital, as between the atoms. Most metals' empty p shells aren't projected on, so their neighbours' counts and shares take in part of that weight."], "structure": {"cell": {"a": 5.225, "b": 4.081, "c": 7.623}, "sites": [["Rh", "4c", 0.0337, 0.25, 0.2226], ["Rh", "4c", 0.1721, 0.25, 0.5678], ["Al", "4c", 0.1865, 0.25, 0.9016]], "relaxed_in": "r²SCAN", "starting_structure": "a calculated one from the Open Quantum Materials Database"}, "values": {"filled_shells": {"Rh 4d": {"electrons_per_atom": 8.3, "centre_eV": -2.65, "lower_mark_eV": -5.0, "upper_mark_eV": -0.7}, "Al 3p": {"electrons_per_atom": 2.0, "centre_eV": -3.83, "lower_mark_eV": -6.5, "upper_mark_eV": -1.1}}, "states_at_the_fermi_level_per_eV_per_atom": 0.57, "mean_states_per_eV_per_atom_in_ranges_from_the_fermi_level": {"−1.5 to 0 eV": 1.15, "−0.3 to 0 eV": 0.63, "0 to 0.3 eV": 0.58, "0 to 1.5 eV": 0.47}, "shares_at_the_fermi_level_percent": {"Rh 4d": 85, "Al 3p": 7, "the rest": 7}, "states_at_the_fermi_level_per_eV_per_atom_of_its_element": {"Rh 4d": 0.73, "Al 3p": 0.12}}, "ground_state": {"method": "r²SCAN", "program": "our DFT code", "energy_above_hull_meV_per_atom": 62, "magnetic_order": "none"}, "notes_on_the_results": {"notes": ["Within 1.5 eV of the Fermi level the density of states, per eV and atom and averaged over about 0.1 eV, is highest (1.38) at −1.25 eV. Within 1.5 eV of the Fermi level it is lowest (0.32) at +0.85 eV."]}, "run_times": {"this_property": ["Our DFT code, r²SCAN single point with density of states (12 atoms, 315 k-points, 1,872-point k-mesh for the density of states): 28 s on 16 vCPUs (AMD EPYC)."]}}